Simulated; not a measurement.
{"formula": "C4H6N4O", "space_group": "P2_1/c", "property": "Bader charges", "method": {"name": "r²SCAN+rVV10, with Bader's analysis of the density", "program": "our DFT code", "known_error": "In our tests on over 100 crystals, our DFT code's and VASP's mean charges of an element differed by 0.01 e in the median, and by about 0.3 e at most, in perchlorates, where our DFT code's match a calculation with all the electrons."}, "notes": ["Sites are numbered by element in the order of the structure's list, and are given only where an element's atoms differ by 0.05 e or more.", "A Bader charge is not an oxidation state: in a salt it's usually smaller, and in an alloy it also counts how the atoms share the space.", "Our own script averages the atoms' charges, and gives any maximum of the density on a bond between two like atoms of a non-metal or metalloid to those atoms.", "The remaining notes are on the crystal's structure and ground state.", "In a crystal of molecules, the gap in r²SCAN+rVV10 was typically 35 to 45% narrower than by G₀W₀ in our tests."], "caution": "The crystal's structure or ground state is in some doubt; see the notes after the results.", "structure": {"cell": {"a": 7.547, "b": 9.661, "c": 7.231, "beta": 113.1}, "sites": [["C", "4e", 0.0277, 0.2375, 0.1955], ["C", "4e", 0.2321, 0.6471, 0.0325], ["C", "4e", 0.247, 0.6044, 0.5183], ["C", "4e", 0.3333, 0.7307, 0.6016], ["H", "4e", 0.0038, 0.5251, 0.291], ["H", "4e", 0.2032, 0.0458, 0.6122], ["H", "4e", 0.2543, 0.1715, 0.9175], ["H", "4e", 0.2698, 0.1476, 0.3996], ["H", "4e", 0.4327, 0.5206, 0.2338], ["H", "4e", 0.4737, 0.7314, 0.7233], ["O", "4e", 0.3175, 0.0143, 0.0665], ["N", "4e", 0.0528, 0.6426, 0.8834], ["N", "4e", 0.0618, 0.6146, 0.3683], ["N", "4e", 0.2053, 0.2382, 0.3395], ["N", "4e", 0.3059, 0.5214, 0.1093]], "relaxed_in": "r²SCAN+rVV10", "starting_structure": "a measured one from the Crystallography Open Database"}, "values": {"mean_charges_e": {"C": 1.02, "H": 0.42, "O": -1.27, "N": -1.33}, "charges_of_unlike_sites_e": {"C1": 1.74, "C2": 1.01, "C3": 1.32, "C4": 0.0, "H1": 0.5, "H2": 0.45, "H3": 0.52, "H4": 0.47, "H5": 0.5, "H6": 0.07}, "mean_basin_volumes_Å3": {"C": 7.1, "H": 3.3, "O": 16.5, "N": 14.2}}, "ground_state": {"method": "r²SCAN+rVV10", "program": "our DFT code", "energy_above_hull_meV_per_atom": 61, "magnetic_order": "none"}, "notes_on_the_results": {"notes": ["The remaining notes are on the crystal's structure and ground state.", "Learned potentials relaxed some other structures of this formula and put them higher, and DFT didn't calculate them, so one may still be lower."]}, "run_times": {"this_property": ["Our DFT code, r²SCAN+rVV10 single point with Bader charges (60 atoms, 90 k-points): 38 s on 16 vCPUs (Intel Xeon)."]}}